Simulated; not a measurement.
{"formula": "Ni9GaGe2", "space_group": "P4/mmm", "property": "relaxed structure and formation energy", "method": {"name": "r²SCAN", "program": "dft", "known_error": "On magnetic metals in our tests, it missed measured formation enthalpies by 0.08 eV per atom and volumes by 2% on average. Its competing phases and elements may have used any of our builds. Put on one zero, their energies agreed within 0.13 meV per atom in nine of ten, but about one magnetic run in fifty ended in another state."}, "notes": ["A learned potential took the relaxation's first steps, and DFT finished it. No distortion of lower symmetry was looked for, except any that an order of spins or orbitals brings, so the crystal may be unstable against one.", "The hull is built from a list of measured and predicted phases of these elements, in the same method. Most of those were relaxed by a learned potential and then loosely by DFT, which in a few left the potential's cell as it was.", "In our tests the cohesive energies of 22 transition metals missed by 0.4 eV per atom on average, and a compound carries its elements' errors in proportion.", "The states at the Fermi level are averaged over about 0.1 eV.", "A label such as Ni1 counts that element's sites, in the structure's order.", "The formation energy is relative to ferromagnetic fcc Ni, α-Ga and diamond Ge.", "Our list of phases has no other structure of this formula, so none was compared."], "caution": "Some of these results are doubtful; see the notes after them.", "structure": {"cell": {"a": 3.535, "c": 10.606}, "sites": [["Ni", "1a", 0, 0, 0], ["Ni", "2e", 0, 0.5, 0.5], ["Ni", "2g", 0, 0, 0.3343], ["Ni", "4i", 0, 0.5, 0.1673], ["Ga", "1c", 0.5, 0.5, 0], ["Ge", "2h", 0.5, 0.5, 0.3321]], "relaxed_in": "r²SCAN", "before_relaxation": {"source": "a calculated one from the Alexandria database", "space_group": "P4/mmm", "cell": {"a": 3.577, "c": 10.742}, "sites": [["Ni", "1a", 0, 0, 0], ["Ni", "2e", 0, 0.5, 0.5], ["Ni", "2g", 0, 0, 0.3345], ["Ni", "4i", 0, 0.5, 0.1678], ["Ga", "1c", 0.5, 0.5, 0], ["Ge", "2h", 0.5, 0.5, 0.3321]]}}, "values": {"formation_energy_eV_per_atom": -0.257, "energy_above_hull_meV_per_atom": 0, "cohesive_energy_eV_per_atom": 4.63, "band_gap_eV": 0.0, "states_at_fermi_level_per_eV_per_atom": 0.58, "unenhanced_sommerfeld_coefficient_mJ_per_K2_per_mol_of_atoms": 1.37, "density_g_per_cm3": 9.31, "volume_Å3_per_atom": 11.04, "magnetic_order": "ferromagnetic", "kind_of_order_is_decided_in_this_method": false, "net_moment_μB_per_formula_unit": 1.49, "dimensions_of_bonding": 3, "is_polar": false, "nearest_neighbours_Å": {"Ni–Ge": 2.49, "Ni–Ni": 2.49, "Ni–Ga": 2.5}, "neighbours": {"Ni1": "4 Ga at 2.50 Å and 8 Ni at 2.50 Å [cuboctahedron]", "Ni2": "8 Ni (4 at 2.49 and 4 at 2.50 Å) and 4 Ge at 2.51 Å [cuboctahedron]", "Ni3": "8 Ni (4 at 2.49 and 4 at 2.50 Å) and 4 Ge at 2.50 Å [cuboctahedron]", "Ni4": "2 Ge at 2.49 Å, 8 Ni at 2.50 Å and 2 Ga at 2.50 Å [cuboctahedron]", "Ga": "12 Ni at 2.50 Å [cuboctahedron]", "Ge": "12 Ni (4 at 2.49, 4 at 2.50 and 4 at 2.51 Å) [cuboctahedron]"}, "shortest_distances_of_other_pairs_Å": {"Ga–Ge": 3.52, "Ga–Ga": 3.53, "Ge–Ge": 3.53}, "lowest_mixture_of_other_formulas": [{"formula": "Ni12GaGe3", "space_group": "P4/mmm", "share_of_atoms": 0.667, "formation_energy_eV_per_atom": -0.254, "structure_is_from": "Alexandria"}, {"formula": "Ni6GaGe", "space_group": "P4/mmm", "share_of_atoms": 0.333, "formation_energy_eV_per_atom": -0.263, "structure_is_from": "the Materials Project"}], "energy_above_that_mixture_meV_per_atom": 0}, "notes_on_the_results": {"notes": ["The relaxed crystal is itself among the listed phases, one from Alexandria.", "The magnetic order is undecided, since the lowest states are too close to rank with confidence. DFT often gives a metal weak moments that the real one lacks, so this one's may not be real."]}, "run_times": {"relaxation_and_ground_state": ["The learned potential PET-OMat, first guess at the structure, which DFT may not use (12 atoms): 7 s on 4 vCPUs (Intel Xeon).", "r²SCAN single point, 9 runs (12 atoms): from 15 s (100 k-points, spin-polarised) to 51 s (256 k-points, spin-polarised, light settings) on 4 vCPUs (Intel Xeon), summing to 4.5 min.", "r²SCAN single point, 5 runs (spin-polarised): from 8 s (12 atoms, 726 k-points) to 43 s (24 atoms, 392 k-points) on 16 vCPUs, summing to 86 s.", "r²SCAN relaxation (12 atoms, 288 k-points, spin-polarised, 6 steps): 20 s on 16 vCPUs (Intel Xeon).", "r²SCAN single point, 4 runs (24 atoms, 128 k-points, spin-polarised, light settings): 96 s to 4.4 min each on 16 vCPUs, summing to 11 min.", "r²SCAN single point with band energies (12 atoms, 784 k-points, bands at 164 k-points, spin-polarised): 20 s on 16 vCPUs (AMD EPYC).", "Together these used 3.7 vCPU-hours."]}}